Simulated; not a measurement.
{"formula": "Rb2Pa(PO4)2", "space_group": "P-3", "property": "Bader charges", "method": {"name": "r²SCAN, with Bader's analysis of the density", "program": "our DFT code", "known_error": "In our tests on over 100 crystals, our DFT code's and VASP's mean charges of an element differed by 0.01 e in the median, and by about 0.3 e at most, in perchlorates, where our DFT code's match a calculation with all the electrons."}, "notes": ["Sites are numbered by element in the order of the structure's list, and are given only where an element's atoms differ by 0.05 e or more.", "A Bader charge is not an oxidation state: in a salt it's usually smaller, and in an alloy it also counts how the atoms share the space.", "Our own script averages the atoms' charges, and gives any maximum of the density on a bond between two like atoms of a non-metal or metalloid to those atoms.", "The values leave out spin–orbit coupling.", "The remaining notes are on the crystal's structure and ground state.", "Few compounds of Pa have been made, so a missing competing phase is likelier than usual.", "A partly filled 5f shell has several states in r²SCAN, and a calculation can end in one that is up to 0.1 eV per atom above the lowest, with another gap and another ranking of the magnetic orders.", "r²SCAN puts the filled 5f levels of protactinium too high and the empty ones too low, so the real gap may be much wider than r²SCAN's, as it was by 1.5 to 2 eV in our tests of three dioxides.", "With spin–orbit coupling a gap in r²SCAN is usually too narrow, so it needn't be nearer the real one than the gap without.", "r²SCAN can choose the wrong magnetic order, or give one to a crystal that really has none."], "caution": "The crystal's structure or ground state is in some doubt; see the notes after the results.", "values": {"mean_charges_e": {"Rb": 0.9, "Pa": 2.83, "P": 3.87, "O": -1.54}, "charges_of_unlike_sites_e": {"O1": -1.59, "O2": -1.53}, "mean_basin_volumes_Å3": {"Rb": 27.1, "Pa": 18.1, "P": 2.8, "O": 17.9}}, "structure": {"cell": {"a": 5.409, "c": 9.566}, "sites": [["Rb", "2d", "1/3", "2/3", 0.352], ["Pa", "1a", 0, 0, 0], ["P", "2d", "1/3", "2/3", 0.8014], ["O", "2d", "1/3", "2/3", 0.6434], ["O", "6g", 0.0955, 0.3756, 0.8588]], "relaxed_in": "r²SCAN", "starting_structure": "a guess, made by putting other elements into another crystal's structure, and relaxing or resizing it with learned potentials"}, "ground_state": {"method": "r²SCAN", "program": "our DFT code", "energy_above_hull_meV_per_atom": 0, "magnetic_order": "ferromagnetic", "kind_of_order_is_decided_in_this_method": false}, "notes_on_the_results": {"notes": ["The basins leave out 9% of the cell, where the density is under 0.001 electrons per bohr³.", "The remaining notes are on the crystal's structure and ground state.", "The ground state's moments on protactinium are the spins alone, without the orbital moments that spin–orbit coupling brings. The real moments on protactinium, and their order, may be quite different, or they may vanish.", "The magnetic order is undecided, since the lowest states are too close to rank with confidence."]}, "run_times": {"this_property": ["Our DFT code, r²SCAN single point with Bader charges (13 atoms, 196 k-points, spin-polarised): 23 s on 16 vCPUs (Intel Xeon)."]}}